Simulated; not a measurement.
{"formula": "Y2RuPt", "space_group": "P4/mmm", "property": "orbital make-up of the electronic states", "method": {"name": "r²SCAN, with Löwdin's projections of the states", "program": "our DFT code", "known_error": "In our tests on 61 crystals, our DFT code and VASP agreed within 0.05 eV on a centre and 1 point on a share nine times in ten, but another choice of orbitals often changes a share by 10 to 60% of itself, and typically moves a centre by 0.1 eV, or by 0.3 for an early metal's d and 0.7 for a metal's p."}, "notes": ["Our DFT code projects the states on free atoms' orbitals, made orthogonal by Löwdin's method, and our own script averages over energy, so counts and shares are approximate.", "A shell's centre is the mean energy of the middle 80% of its filled states, over all its element's atoms, and its marks are the means around their 10% and 90% points. Its count includes its share of the bonds, so a formally empty shell has one too.", "Energies are from the Fermi level, and states are counted down to −12 eV, or −17 for Y 4d. A shell may have gaps between its marks, so its centre is a mean and needn't be a level. Weight in a distant band can pull a mark far out, and the centre too.", "Densities of states are of both spins, and are converged to about 5%, except beside narrow peaks and in dips. Those at the Fermi level are averaged over about 0.1 eV, so beside a steep edge they take in its tail.", "The rest of the states lies in shells that aren't named, such as most elements' outer s, or in no orbital, as between the atoms. Most metals' empty p shells aren't projected on, so their neighbours' counts and shares take in part of that weight.", "The d shell of Y is wide enough to take in part of the neighbours' states, so its weight in the filled states and at the Fermi level can be too high.", "These states are calculated without spin–orbit coupling, which would split Pt 5d."], "caution": "The crystal's structure or ground state is in some doubt; see the notes after the results.", "values": {"filled_shells": {"Y 4d": {"electrons_per_atom": 2.0, "centre_eV": -2.52, "lower_mark_eV": -4.5, "upper_mark_eV": -0.7}, "Ru 4d": {"electrons_per_atom": 7.5, "centre_eV": -1.78, "lower_mark_eV": -3.0, "upper_mark_eV": -1.0}, "Pt 5d": {"electrons_per_atom": 9.0, "centre_eV": -3.56, "lower_mark_eV": -4.3, "upper_mark_eV": -2.1}}, "states_at_the_fermi_level_per_eV_per_atom": 0.25, "mean_states_per_eV_per_atom_in_ranges_from_the_fermi_level": {"−1.5 to 0 eV": 0.76, "−0.3 to 0 eV": 0.18, "0 to 0.3 eV": 0.38, "0 to 1.5 eV": 0.59}, "shares_at_the_fermi_level_percent": {"Y 4d": 41, "Ru 4d": 25, "Pt 5d": 9, "the rest": 25}, "states_at_the_fermi_level_per_eV_per_atom_of_its_element": {"Y 4d": 0.21, "Ru 4d": 0.25, "Pt 5d": 0.091}}, "structure": {"cell": {"a": 3.464, "c": 6.753}, "sites": [["Y", "2g", 0, 0, 0.2443], ["Ru", "1c", 0.5, 0.5, 0], ["Pt", "1d", 0.5, 0.5, 0.5]], "relaxed_in": "r²SCAN", "starting_structure": "a calculated one from the Alexandria database"}, "ground_state": {"method": "r²SCAN", "program": "our DFT code", "energy_above_hull_meV_per_atom": 0, "magnetic_order": "none"}, "notes_on_the_results": {"notes": ["Within 1.5 eV of the Fermi level the density of states, per eV and atom and averaged over about 0.1 eV, is highest (1.74) at the lower end of that range. Within 1.5 eV of the Fermi level it is lowest (0.17) at −0.20 eV.", "The remaining notes are on the crystal's structure and ground state.", "Learned potentials relaxed some other structures of this formula and put them higher, and DFT didn't calculate them, so one may still be lower."]}, "run_times": {"this_property": ["Our DFT code, r²SCAN single point with density of states (4 atoms, 600 k-points, 3,610-point k-mesh for the density of states): 24 s on 4 vCPUs (AMD EPYC)."]}}